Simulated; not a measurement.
{"formula": "PbMgF4", "space_group": "Cmc2_1", "property": "orbital make-up of the electronic states", "method": {"name": "r²SCAN, with Löwdin's projections of the states", "program": "our DFT code", "known_error": "In our tests on 61 crystals, our DFT code and VASP agreed within 0.05 eV on a centre and 1 point on a share nine times in ten, but another choice of orbitals often changes a share by 10 to 60% of itself, and typically moves a centre by 0.1 eV, or by 0.3 for an early metal's d and 0.7 for a metal's p."}, "notes": ["Our DFT code projects the states on free atoms' orbitals, made orthogonal by Löwdin's method, and our own script averages over energy, so counts and shares are approximate.", "A shell's centre is the mean energy of the middle 80% of its filled states, over all its element's atoms, and its marks are the means around their 10% and 90% points. Its count includes its share of the bonds, so a formally empty shell has one too.", "What a shell has below the lowest energy that is counted, as in the 2s bands of N, O and F, is left out, so its count can be short.", "Energies are from the valence-band top, and states are counted down to −12 eV, or −17 for Pb 6s. A shell may have gaps between its marks, so its centre is a mean and needn't be a level. Weight in a distant band can pull a mark far out, and the centre too.", "The shares of the highest filled and the lowest empty state are means over any states that are degenerate with them. Those within 0.3 eV can differ, since a flatter band nearby can outweigh that state.", "The rest of the states lies in shells that aren't named, such as most elements' outer s, or in no orbital, as between the atoms. Most metals' empty p shells aren't projected on, so their neighbours' counts and shares take in part of that weight.", "These states are calculated without spin–orbit coupling, which would split Pb 6p.", "The remaining notes are on the crystal's structure and ground state.", "Without spin–orbit coupling, the gap in r²SCAN of a halide of Tl or Pb is typically about 10% too narrow.", "With spin–orbit coupling a gap in r²SCAN is usually too narrow, so it needn't be nearer the real one than the gap without."], "values": {"filled_shells": {"Pb 6s": {"electrons_per_atom": 1.9, "centre_eV": -4.02, "lower_mark_eV": -6.1, "upper_mark_eV": -0.1}, "Pb 6p": {"electrons_per_atom": 0.7, "centre_eV": -2.99, "lower_mark_eV": -3.7, "upper_mark_eV": -1.6}, "F 2p": {"electrons_per_atom": 5.7, "centre_eV": -2.22, "lower_mark_eV": -3.8, "upper_mark_eV": -1.0}}, "shares_within_0.3_eV_of_the_valence_band_top_percent": {"F 2p": 64, "Pb 6s": 33, "Pb 6p": 2, "the rest": 1}, "shares_within_0.3_eV_of_the_conduction_band_bottom_percent": {"Pb 6p": 78, "F 2p": 8, "Pb 6s": 1, "the rest": 13}, "shares_of_the_highest_filled_state_percent": {"F 2p": 63, "Pb 6s": 36, "Pb 6p": 1, "the rest": 1}, "shares_of_the_lowest_empty_state_percent": {"Pb 6p": 78, "F 2p": 7, "the rest": 15}}, "structure": {"cell": {"a": 4.011, "b": 14.451, "c": 5.6}, "sites": [["Pb", "4a", 0, 0.1583, 0], ["Mg", "4a", 0, 0.4146, 0.0378], ["F", "4a", 0, 0.0907, 0.5432], ["F", "4a", 0, 0.2981, 0.2381], ["F", "4a", 0, 0.3296, 0.7625], ["F", "4a", 0, 0.4711, 0.3589]], "relaxed_in": "r²SCAN", "starting_structure": "a calculated one, made by putting other elements into a structure from the Materials Project or the Crystallography Open Database and relaxing it with the learned potential PET-OMat"}, "ground_state": {"method": "r²SCAN", "program": "our DFT code", "energy_above_hull_meV_per_atom": 11, "magnetic_order": "none"}, "run_times": {"this_property": ["Our DFT code, r²SCAN single point with density of states (12 atoms, 245 k-points, 1,960-point k-mesh for the density of states): 51 s on 16 vCPUs (Intel Xeon)."]}}